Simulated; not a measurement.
{"reaction": "[MoEt5]2 → 2 MoEt5", "what": "Splitting the dimer of pentaethylmolybdenum, in the gas", "ligands": {"Et": "ethyl"}, "about": "Each species is calculated as one uncharged molecule in vacuum, in its lowest form found, whatever its form in a real solid, liquid or vapour. Molecules are chosen to fill series, and some have never been made.", "series": ["Splitting the dimer of MEt5, in the gas", "Splitting the dimer of MoZ5, in the gas"], "method": {"program": "The DFT code, in Gaussian basis sets, with all electrons and scalar relativity (X2C).", "structures": "Shapes, conformers and spins were searched with the learned potential OrbMol-v2. The lowest few of each spin were then relaxed in PBE0-D3(BJ), which also gave the harmonic vibrations. That used x2c-TZVPPall on C and H, and the energies' basis on other atoms.", "energies": "Single points on those structures, each with a search for lower electronic states, in x2c-TZVPPall (quadruple zeta from K on) with added diffuse functions, and with no counterpoise correction. Open shells are unrestricted, and so is a singlet where that lowers it. Each species has the spin that is lowest in ωB97M-V, which is the main method. ωB97M(2) is a double hybrid. Its second-order term can fail badly for a partly filled d shell, above all in the first row.", "thermal_terms": "An ideal gas at 1 bar, of rigid rotors with PBE0-D3(BJ)'s unscaled harmonic vibrations. The entropy of modes under about 100 cm⁻¹ is damped by Grimme's formula. Only one conformer counts, so entropies and free energies of floppy molecules are rough. All the methods share these terms, and the spin–orbit shift.", "charges_and_bond_orders": "Intrinsic charges and spin populations come from the DFT code's own form of intrinsic atomic orbitals, and bond orders are Wiberg–Mayer indices in similar orbitals.", "spin_orbit_coupling": "Its shift is that of self-consistent two-component PBE0, in a triple-zeta basis with spin–orbit core potentials on heavy atoms. A light degenerate radical has its first-order lowering instead, and a free F, Cl or Br atom has its hydride's shift plus that lowering (an atom's from the DFT code's built-in PBE atom)."}, "check_against_measurements": "This reaction counts as unchecked, as the check had too few cases like it. On 20 measured enthalpies of splitting dimers (halides of Li, Na, K, Al, Ga, In, Sn and Fe, and Al2Me6), ωB97M-V is off by a mean of 5 kJ/mol (3.1%), and passes the marks that were set beforehand.", "check_of_the_search": "Of 139 random reactions that were searched again, with 2.5 times the effort and other random starts, 0 of 263 species and 2 of 32 saddles came out over 4 kJ/mol lower. The largest fall in a barrier was 41 kJ/mol (13%). The reaction enthalpies moved by a mean of 0.1 kJ/mol (0.04%). That leaves out 1 whose repeat hadn't ended.", "doubts": ["Some of these results are doubtful; see the notes after them."], "products_less_reactants": {"enthalpy_at_298_K_kJ_per_mol": {"ωB97M-V": 25.2, "PBE0-D3(BJ)": 29.8, "r²SCAN-D4": 19.6}, "its_parts_kJ_per_mol": {"ωB97M-V electronic energy": 28.2, "spin–orbit shift": 0.0, "PBE0-D3(BJ) zero-point energy": 1.2, "heating to 298 K": -4.3}, "PBE0-D3(BJ)_entropy_at_298_K_J_per_mol_K": 192, "ωB97M-V_Gibbs_energy_at_1_bar_kJ_per_mol": {"298 K": -32, "500 K": -75, "700 K": -117}, "D3(BJ)_dispersion's_part_of_PBE0's_value_kJ_per_mol": 38.4}, "repeat_with_ωB97M-V's_structures": {"reaction": {"enthalpy_at_298_K_kJ_per_mol": {"ωB97M-V": 21.5, "PBE0-D3(BJ)": 38.6, "r²SCAN-D4": 17.2, "ωB97M(2)": 19.3}, "change_from_the_first_kJ_per_mol": {"ωB97M-V electronic energy": -0.6, "zero-point energy": -4.4}}}, "ceilings_on_the_rate": {"method": "A rough ceiling, as no path was searched: the equilibrium constant, times the rate at which the two products would rejoin if every collision of hard spheres 5 Å across did so, and at most kT/h. A barrier to rejoining, a change of spin or the need to line up makes the real rate lower, perhaps by powers of ten. It's the forward rate alone, in the high-pressure limit, so a small molecule at a reactor's pressure can be far slower, and a surface far faster. The rates aren't checked against measurements, and an error of 10 kJ/mol changes one 8-fold at 300 °C. The methods share their entropies, whose error can be tenfold too, and isn't in the spread.", "200 °C": "In every method it's at the cap that kT/h sets, 10^13.0 per s, so the energies don't limit it.", "300 °C": "In every method it's at the cap that kT/h sets, 10^13.1 per s, so the energies don't limit it.", "400 °C": "In every method it's at the cap that kT/h sets, 10^13.1 per s, so the energies don't limit it."}, "species": [{"species": "[MoEt5]2", "name": "pentaethylmolybdenum dimer", "formula": "C20H50Mo2", "spin": "triplet", "⟨S²⟩_in_ωB97M-V": 2.023, "spins_tried": ["singlet", "triplet"], "electronic_energies_of_other_low_spins_over_this_one_kJ_per_mol": {"broken-symmetry singlet (a mixture of spins, with ⟨S²⟩ = 1.02 in ωB97M-V)": {"ωB97M-V": 0.0, "PBE0-D3(BJ)": -0.1, "r²SCAN-D4": -0.2, "ωB97M(2)": 0.0}}, "starts_relaxed": {"by the learned potential": 102, "by DFT, until clearly higher": 6}, "in_PBE0-D3(BJ)": {"bonds_to_the_centre": [{"ligand": "Et", "count": 6, "distances_Å": {"Mo–C": 2.143}, "bond_order": 0.86, "relaxed_force_constant_N_per_m": 182, "ligand's_intrinsic_charge_e": -0.22}, {"ligand": "Et", "count": 4, "distances_Å": {"Mo–C": 2.117}, "bond_order": 0.9, "relaxed_force_constant_N_per_m": 193, "ligand's_intrinsic_charge_e": -0.22}], "angles_degrees": {"C–Mo–C": [78, 79, 81, 87, 100, 115, 118, 120, 127, 140]}, "distance_between_the_centres_Å": 5.056, "bond_order_between_the_centres": 0.0, "centre's_charge_e": {"intrinsic": 1.12, "Bader": 1.63}, "centre's_intrinsic_spin_population": 1.14, "dipole_moment_D": 0.38, "highest_filled_level_eV": -5.39, "orbital_gap_eV": 4.18, "zero_point_energy_kJ_per_mol": 1701.9, "entropy_at_298_K_J_per_mol_K": 931, "strongest_harmonic_infrared_bands_[cm⁻¹,km/mol]": [[3017, 132], [3026, 241], [3029, 85], [3089, 215], [3121, 144]], "atoms_Å": "Mo 0.000 0.000 0.000; C -2.530 1.872 0.065; C -1.431 1.293 0.934; H -2.131 2.500 -0.733; H -3.221 2.490 0.648; H -3.126 1.086 -0.403; H -1.877 0.730 1.760; H -0.832 2.099 1.373; C -1.325 -2.802 -0.033; C -1.619 -1.361 0.366; H -1.381 -2.952 -1.112; H -0.329 -3.127 0.286; H -2.037 -3.495 0.426; H -1.761 -1.317 1.454; H -2.563 -1.023 -0.069; C 1.861 1.583 -0.956; C 0.380 1.852 -0.995; H 2.303 1.439 -1.942; H 2.422 2.339 -0.406; H 2.096 0.634 -0.412; H 0.096 2.741 -0.436; H -0.025 1.912 -2.004; C -1.316 -0.558 -2.767; C -0.019 -0.705 -1.996; H -1.648 0.483 -2.793; H -1.209 -0.885 -3.806; H -2.122 -1.143 -2.321; H 0.800 -0.221 -2.540; H 0.252 -1.764 -1.880; C 2.486 -1.710 0.671; C 1.441 -0.809 1.313; H 2.032 -2.469 0.028; H 3.189 -1.144 0.055; H 3.075 -2.243 1.423; H 1.911 -0.016 1.902; H 0.804 -1.386 1.997; Mo 0.897 2.415 4.351; C 2.646 4.188 2.423; C 1.961 2.841 2.539; H 1.934 5.014 2.479; H 3.183 4.287 1.474; H 3.379 4.333 3.220; H 2.699 2.043 2.409; H 1.212 2.728 1.746; C 3.042 1.392 6.341; C 2.910 1.941 4.926; H 2.962 2.174 7.098; H 2.278 0.643 6.570; H 4.010 0.900 6.488; H 3.209 1.161 4.214; H 3.603 2.771 4.765; C -1.514 3.390 3.999; C -0.231 4.050 3.565; H -2.042 3.939 4.778; H -2.190 3.178 3.171; H -1.329 2.385 4.453; H -0.165 4.177 2.486; H -0.044 5.003 4.056; C 1.837 4.715 6.229; C 0.810 3.608 6.097; H 1.800 5.397 5.375; H 1.669 5.319 7.126; H 2.853 4.322 6.284; H -0.201 4.020 6.182; H 0.925 2.867 6.901; C -0.740 0.167 5.701; C 0.043 0.486 4.437; H -0.178 0.416 6.605; H -1.683 0.717 5.746; H -0.987 -0.897 5.764; H -0.554 0.291 3.541; H 0.941 -0.144 4.371"}}, {"species": "MoEt5", "name": "pentaethylmolybdenum", "formula": "C10H25Mo", "spin": "doublet", "⟨S²⟩_in_ωB97M-V": 0.762, "starts_relaxed": {"by the learned potential": 40, "by DFT, until clearly higher": 2}, "in_PBE0-D3(BJ)": {"bonds_to_the_centre": [{"ligand": "Et", "count": 1, "distances_Å": {"Mo–C": 2.154}, "bond_order": 0.86, "relaxed_force_constant_N_per_m": 181, "ligand's_intrinsic_charge_e": -0.19}, {"ligand": "Et", "count": 4, "distances_Å": {"Mo–C": 2.123}, "bond_order": 0.84, "relaxed_force_constant_N_per_m": 182, "ligand's_intrinsic_charge_e": -0.26}], "angles_degrees": {"C–Mo–C": [77, 78, 85, 87, 99, 115, 121, 124, 144]}, "centre's_charge_e": {"intrinsic": 1.12, "Bader": 1.63}, "centre's_intrinsic_spin_population": 1.14, "dipole_moment_D": 1.45, "highest_filled_level_eV": -5.39, "orbital_gap_eV": 4.21, "zero_point_energy_kJ_per_mol": 851.6, "entropy_at_298_K_J_per_mol_K": 561, "strongest_harmonic_infrared_bands_[cm⁻¹,km/mol]": [[507, 46], [3019, 54], [3027, 159], [3081, 103], [3086, 78]], "atoms_Å": "Mo 0.000 0.000 0.000; C 0.319 1.036 -2.647; C -0.376 1.585 -1.410; H 1.385 0.848 -2.484; H 0.249 1.739 -3.483; H -0.132 0.100 -2.990; H -1.435 1.738 -1.615; H 0.053 2.544 -1.119; C -3.117 0.779 0.318; C -2.097 -0.162 -0.289; H -3.051 0.802 1.408; H -2.968 1.802 -0.038; H -4.143 0.497 0.062; H -2.269 -0.256 -1.368; H -2.212 -1.178 0.134; C 2.479 0.262 0.884; C 1.576 1.369 0.393; H 2.774 0.373 1.928; H 3.367 0.131 0.265; H 1.975 -0.734 0.856; H 1.972 1.884 -0.481; H 1.320 2.103 1.157; C -1.141 -1.002 2.733; C -0.407 0.156 2.078; H -2.137 -1.153 2.314; H -1.263 -0.839 3.809; H -0.594 -1.943 2.622; H 0.531 0.344 2.612; H -0.993 1.082 2.147; C 0.578 -3.008 0.101; C 0.611 -1.836 -0.869; H 0.850 -3.947 -0.391; H -0.417 -3.150 0.529; H 1.274 -2.874 0.935; H 1.604 -1.720 -1.317; H -0.095 -2.001 -1.691"}}], "notes_on_the_results": {"doubts": ["In ωB97M-V the broken-symmetry singlet (a mixture of spins, with ⟨S²⟩ = 1.02 in ωB97M-V) of [MoEt5]2 is only 0 kJ/mol higher, which is too little to be sure of its spin."], "remarks": ["The lowest dimer found is a loose pair, with no bonded bridge."]}, "run_times": ["search over shapes, conformers and spins, with the learned potential OrbMol-v2, 2 runs (36 to 72 atoms): 455 to 3,798 s each on 4 vCPUs (AMD EPYC).", "PBE0-D3(BJ) relaxations and vibrations, in the DFT code (72 atoms): 588 s on one H200.", "single points in four functionals, with PBE0's charges and bond orders, in the DFT code, 2 runs (72 atoms): 85 to 101 s each on one H200.", "PBE0-D3(BJ) relaxations and vibrations, in the DFT code (36 atoms): 617 s on 16 vCPUs (AMD EPYC).", "single points in four functionals, with PBE0's charges and bond orders, in the DFT code, 2 runs (36 atoms): 334 to 343 s each on 16 vCPUs (AMD EPYC).", "PBE0 single points without and with spin–orbit coupling, in the DFT code (72 atoms): 962 s on 32 vCPUs (AMD EPYC).", "PBE0 single points without and with spin–orbit coupling, in the DFT code (36 atoms): 138 s on 16 vCPUs (AMD EPYC).", "ωB97M-V relaxation and vibrations, in the DFT code, 2 runs (36 to 72 atoms): 529 to 5,218 s each on 32 vCPUs (AMD EPYC, Intel Xeon).", "single points in four functionals, with PBE0's charges and bond orders, in the DFT code (72 atoms): 109 s on one H100."]}